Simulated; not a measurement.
{"formula": "CsGdZnO3", "space_group": "Cmcm", "property": "effective masses", "method": {"name": "r²SCAN without spin–orbit coupling or phonons, as the bare bands' conductivity masses, averaged over each edge's carriers at 300 K", "program": "The DFT code and BoltzTraP2 26.3.1", "known_error": "We have no test on magnets or on bands as narrow as its holes', whose masses depend strongly on the functional, and whose real carriers often hop as small polarons."}, "notes": ["A carrier's mass is the harmonic mean over directions.", "The distance to the next band is the least at one k-point, among the states within 0.1 eV of the edge.", "The masses are averaged over magnetic domains.", "Spin–orbit coupling on its heavy atoms can change the masses markedly.", "The moments are held in their order, which a real crystal may have lost at 300 K. Another order, even of nearly the same energy, can halve or double a heavy mass.", "The remaining notes are on the crystal's structure and ground state.", "The gap in r²SCAN is typically 20 to 30% too narrow, by our tests.", "r²SCAN can choose the wrong magnetic order, or give one to a crystal that really has none."], "structure": {"cell": {"a": 3.607, "b": 13.329, "c": 9.272}, "sites": [["Cs", "4c", 0, 0.2726, 0.25], ["Gd", "4a", 0, 0, 0], ["Zn", "4c", 0, 0.5498, 0.25], ["O", "4c", 0, 0.9687, 0.25], ["O", "8f", 0, 0.3967, 0.5597]], "relaxed_in": "r²SCAN", "starting_structure": "a calculated one, made by putting other elements into a structure from the Materials Project or the Crystallography Open Database and relaxing it with the learned potential PET-OMat"}, "values": {"electron_mass_mₑ": 0.39, "electron_masses_by_direction_mₑ": {"along c": 0.37, "along a": 0.39, "along b": 0.41}, "electron_density_of_states_mass_mₑ": 0.38, "effective_density_of_conduction_states_at_300_K_per_cm3": 6e+18, "distance_to_the_next_conduction_band_of_its_spin_eV": 1.18, "hole_mass_mₑ": 4.9, "hole_masses_by_direction_mₑ": {"along a": 2.5, "along c": 5.8, "along b": 26}, "hole_density_of_states_mass_mₑ": 8.1, "effective_density_of_valence_states_at_300_K_per_cm3": 5.8e+20, "distance_to_the_next_valence_band_of_its_spin_eV": 0.0}, "ground_state": {"method": "r²SCAN", "program": "dft", "energy_above_hull_meV_per_atom": 22, "magnetic_order": "antiferromagnetic"}, "notes_on_the_results": {"notes": ["Two bands of one spin meet at the valence top, to within 5 meV.", "The magnetic cell is twice as large as the crystal's primitive cell. That folds the bands, so the next band can be the same one, brought from another wavevector."]}, "run_times": {"this_property": ["r²SCAN single point with band energies, 6 runs (24 atoms, 96 k-points, spin-polarised): from 44 s (bands at 42 k-points) to 3.2 min (bands at 281 k-points) on 16 vCPUs (Intel Xeon), summing to 11 min.", "BoltzTraP2, band interpolation and Boltzmann transport (24 atoms, 18 bands, 598 irreducible k-points): 20 s on 4 vCPUs (AMD EPYC).", "Together these used 3.1 vCPU-hours."]}}